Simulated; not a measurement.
{"formula": "Tm(SeO3)F", "space_group": "P2_1/c", "property": "band gap under pressure", "method": {"name": "r²SCAN, from cells of slightly less and more volume with the shape and atoms relaxed, at 0 K", "program": "our DFT code", "known_error": "In our tests of r²SCAN on nine mostly stiff crystals without moments, the gap's dE/d ln V was on average 1.0 eV from the measured one and its dE/dP 7 meV per GPa, though a soft crystal's error per GPa can be many times that; none of those tests used our PAW files with 4f in the core."}, "notes": ["With 4f held in the core, the band edges are those of the other electrons, and the real crystal may have a 4f level between them.", "The remaining notes are on the crystal's structure and ground state.", "Tm is calculated as trivalent, with its 4f electrons held in the core, so their moment and levels are left out. Its PAW file is pslibrary's, regenerated with an added f projector that was set by agreement with VASP.", "Tm's empty 4f level may really lie below the conduction band, and narrow the gap.", "The gap in r²SCAN is usually too narrow, unless a real 4f level lies inside it."], "caution": "Some of these results are doubtful; see the notes after them.", "structure": {"cell": {"a": 6.498, "b": 6.839, "c": 7.062, "beta": 98.35}, "sites": [["Tm", "4e", 0.1368, 0.1415, 0.3249], ["Se", "4e", 0.3534, 0.6193, 0.2902], ["O", "4e", 0.1744, 0.0306, 0.6481], ["O", "4e", 0.1775, 0.6919, 0.7793], ["O", "4e", 0.4814, 0.185, 0.3612], ["F", "4e", 0.162, 0.1194, 0.0258]], "relaxed_in": "r²SCAN", "starting_structure": "a calculated one from the Materials Project"}, "values": {"gap_slope_with_pressure_meV_per_GPa": -5.2, "gap_slope_with_log_volume_eV": 0.37, "least_direct_gap_slope_with_log_volume_eV": 0.57, "hydrostatic_bulk_modulus_GPa": 71.9}, "ground_state": {"method": "r²SCAN", "program": "our DFT code", "energy_above_hull_meV_per_atom": 0, "band_gap_eV": 4.86, "magnetic_order_without_4f_moments": "none"}, "notes_on_the_results": {"notes": ["With 2% less and more volume (steps of 0.02 in ln V), and the shape and atoms relaxed, the pressure changes by +1.53 and −1.35 GPa, which is a bulk modulus of 71.9 GPa. Each 1% of volume changes a by 0.19%, b by 0.44% and c by 0.32%, and the angles too.", "The r²SCAN gap changes by −9 meV when squeezed and by +6 meV when stretched, so dE/d ln V is 0.37 eV and dE/dP is −5.2 meV per GPa.", "The least direct gap changes by −13 meV when squeezed and by +10 meV when stretched, so its dE/d ln V is 0.57 eV and its dE/dP is −7.9 meV per GPa.", "A slope of under 1 eV in the volume is within the method's error, so even its sign is unsure."]}, "run_times": {"this_property": ["Our DFT code, r²SCAN relaxation in a fixed cell, 7 runs (24 atoms, 126 k-points): from 24 s (3 steps) to 40 s (6 steps) on 16 vCPUs (AMD EPYC), summing to 3.6 min.", "Our DFT code, r²SCAN single point with band energies, 3 runs (24 atoms, 36 k-points): from 10 s (bands at 52 k-points) to 14 s (bands at 62 k-points) on 16 vCPUs (AMD EPYC), summing to 37 s.", "Together these used 67 vCPU-minutes."]}}